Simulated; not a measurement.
{"formula": "CeOs4P12", "space_group": "Im-3", "property": "relaxed structure and ground state", "method": {"name": "optB86b-vdW", "program": "VASP 6.6.1", "in_general": "The crystal is relaxed with density functional theory in VASP, a plane-wave PAW code, using optB86b-vdW, a nonlocal van der Waals functional, with spin. DFT starts from a learned potential's guess (PET-MAD or PET-OMat) where that lies near the starting structure, and from the starting structure too where the guess goes far. A few collinear magnetic orders are tried wherever a moment survives, and the relaxation keeps the starting symmetry unless such an order lowers it. All this is at 0 K, for perfectly ordered crystals, without zero-point energy, spin–orbit coupling or a Hubbard U. VASP gives the energies, forces and stresses, and our own optimiser moves the atoms and the cell, with the stress corrected for the finite cutoff."}, "notes": ["Ce's 4f electrons are in the valence. Functionals often place such levels poorly, and we haven't tested optB86b-vdW on them."], "values": {"volume_Å3_per_atom": 15.65, "density_g_per_cm3": 7.95, "formation_energy_eV_per_atom": -0.653, "band_gap_eV": 0.24, "least_direct_gap_eV": 0.24, "magnetic_order": "none"}, "structure": {"cell": {"a": 8.103}, "sites": [["Ce", "2a", 0, 0, 0], ["Os", "8c", 0.25, 0.25, 0.25], ["P", "24g", 0, 0.1435, 0.3548]], "relaxed_in": "optB86b-vdW", "starting_structure": "a calculated one from the Materials Project", "before_relaxation": {"space_group": "Im-3", "cell": {"a": 8.084}, "sites": [["Ce", "2a", 0, 0, 0], ["Os", "8c", 0.25, 0.25, 0.25], ["P", "24g", 0, 0.143, 0.3555]]}}, "notes_on_the_results": {"notes": ["Relaxed CeOs₄P₁₂: space group Im-3, 17 atoms in the primitive cell, 15.65 Å³ per atom, 7.95 g/cm³", "Neighbours: Ce has 12 P at 3.10 Å and 8 Os at 3.51 Å. Os has 6 P at 2.36 Å and 2 Ce at 3.51 Å [OsP₆ octahedron, angles 83 to 97°]. P has 2 P at 2.33 and 2.35 Å, 2 Os at 2.36 Å and 1 Ce at 3.10 Å.", "Formation energy: −0.653 eV per atom, from fcc Ce (space group Fm-3m), hcp Os (space group P6_3/mmc) and black P (space group Cmce; measured enthalpies usually start from red P or else from white P, which lies higher).", "Magnetism: no moments survive from a start with parallel spins.", "Band gap (optB86b-vdW): 0.24 eV, direct, at Γ."]}, "run_times": {"this_calculation": ["VASP, optB86b-vdW single point, 3 runs (17 atoms): from 92 s (5×5×5 k-mesh) to 2.4 min (3×3×3 k-mesh, spin-polarised, light settings) on 32 vCPUs, summing to 5.8 min.", "The learned potential PET-OMat, finite-difference Hessian to precondition DFT's relaxation (17 atoms): 10 s on 4 vCPUs (AMD EPYC).", "VASP, optB86b-vdW relaxation (17 atoms, 32 k-points, 3 steps): 3.7 min on 32 vCPUs (AMD EPYC).", "VASP, optB86b-vdW single point with band energies (17 atoms, 5×5×5 k-mesh, bands at 37 k-points): 2.0 min on 32 vCPUs (Intel Xeon).", "Together these used 6.1 vCPU-hours."]}}